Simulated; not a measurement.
{"formula": "Ba2PdZn6", "space_group": "P-3m1", "property": "orbital make-up of the electronic states", "method": {"name": "r²SCAN, with Löwdin's projections of the states", "program": "our DFT code", "known_error": "In our tests on 61 crystals, our DFT code and VASP agreed within 0.05 eV on a centre and 1 point on a share nine times in ten, but another choice of orbitals often changes a share by 10 to 60% of itself, and typically moves a centre by 0.1 eV, or by 0.3 for an early metal's d and 0.7 for a metal's p."}, "notes": ["Our DFT code projects the states on free atoms' orbitals, made orthogonal by Löwdin's method, and our own script averages over energy, so counts and shares are approximate.", "A shell's centre is the mean energy of the middle 80% of its filled states, over all its element's atoms, and its marks are the means around their 10% and 90% points. Its count includes its share of the bonds, so a formally empty shell has one too.", "In our tests against measurement (in arXiv:1505.05245 and arXiv:2007.11150), r²SCAN put the d states of Zn and Cd 1.6 to 3.2 eV too high.", "Energies are from the Fermi level, and states are counted down to −12 eV, or −17 for Ba 5p and Zn 3d. A shell may have gaps between its marks, so its centre is a mean and needn't be a level. Weight in a distant band can pull a mark far out, and the centre too.", "Densities of states are of both spins, and are converged to about 5%, except beside narrow peaks and in dips. Those at the Fermi level are averaged over about 0.1 eV, so beside a steep edge they take in its tail.", "The empty d shell of Ba is projected on for the shares, and not for the counts.", "The d shell of Ba is wide enough to take in part of the neighbours' states, so its weight at the Fermi level can be too high.", "These states are calculated without spin–orbit coupling, which would split Ba 5p."], "caution": "Some of these results are doubtful; see the notes after them.", "structure": {"cell": {"a": 6.405, "c": 5.871}, "sites": [["Ba", "2d", "1/3", "2/3", 0.1716], ["Pd", "1a", 0, 0, 0], ["Zn", "6i", 0.1529, 0.8471, 0.6682]], "relaxed_in": "r²SCAN", "starting_structure": "a calculated one from the Alexandria database"}, "values": {"filled_shells": {"Ba 5p": {"electrons_per_atom": 6.0, "centre_eV": -13.81, "lower_mark_eV": -14.0, "upper_mark_eV": -13.7}, "Pd 4d": {"electrons_per_atom": 9.6, "centre_eV": -3.06, "lower_mark_eV": -4.5, "upper_mark_eV": -2.3}, "Zn 3d": {"electrons_per_atom": 10.0, "centre_eV": -7.39, "lower_mark_eV": -7.8, "upper_mark_eV": -7.1}}, "states_at_the_fermi_level_per_eV_per_atom": 0.54, "mean_states_per_eV_per_atom_in_ranges_from_the_fermi_level": {"−1.5 to 0 eV": 0.4, "−0.3 to 0 eV": 0.5, "0 to 0.3 eV": 0.58, "0 to 1.5 eV": 0.55}, "shares_at_the_fermi_level_percent": {"Ba 5d": 45, "Pd 4d": 3, "Zn 3d": 1, "the rest": 51}, "states_at_the_fermi_level_per_eV_per_atom_of_its_element": {"Ba 5d": 1.1, "Pd 4d": 0.15, "Zn 3d": 0.006}}, "ground_state": {"method": "r²SCAN", "program": "our DFT code", "energy_above_hull_meV_per_atom": 133, "magnetic_order": "none"}, "notes_on_the_results": {"notes": ["Within 1.5 eV of the Fermi level the density of states, per eV and atom and averaged over about 0.1 eV, is highest (0.65) at +1.30 eV. Within 1.5 eV of the Fermi level it is lowest (0.30) at the lower end of that range.", "The rest of the states lies in shells that aren't named, such as most elements' outer s, or in no orbital, as between the atoms. At the Fermi level it is so large that the named shells are a poor description. Most metals' empty p shells aren't projected on, so their neighbours' counts and shares take in part of that weight."]}, "run_times": {"this_property": ["Our DFT code, r²SCAN single point with density of states, 2 runs (9 atoms, 294 k-points, 1,584-point k-mesh for the density of states): 15 s each on 16 vCPUs (AMD EPYC).", "Of these, the runs added for the analysis of the shells (methods run: r²SCAN) used 4.0 vCPU-minutes.", "Of these, the runs added for the analysis of the Fermi level (methods run: r²SCAN) used 4.0 vCPU-minutes.", "A calculation may also rest on runs that weren't added for it."]}}